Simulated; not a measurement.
{"fragment": "SiH2I2", "formula": "SiH2I2", "covered_by": "Ni*, 18 in the cell, or 15.6 a nm²", "face": "NiSi₂(111)", "about": "Part of a network of reactions for the thermal atomic layer deposition of NiSi2 on itself. The slab was cut from the crystal at rev-vdW-DF2's lattice (a = 5.437 Å), and is 10.9 Å thick, with its lowest 50% of atoms held and Si outermost. In rev-vdW-DF2 it had the lowest surface energy of 18 endings of 9 low-index faces that aren't polar, each in its smallest cell, at chemical potentials midway between those of the film's equilibria with its two neighbouring solids. In rev-vdW-DF2's tests of this slab with Cl, CO and an adatom, a finer k-mesh than the energies' moved an energy of adsorption by up to 0.02 eV (2.5%), a wider cell (where the site was the same) by 0.009 eV (1.1%), and more held layers by 0.01 eV (1.2%), where the percentages are of those energies' mean size.", "method": "Plane-wave PAW DFT in our DFT code. rev-vdW-DF2 made the structures and vibrations, from starts that learned potentials proposed, and r²SCAN+rVV10, optB88-vdW and RPBE are single points on those structures. optB88-vdW is close kin to rev-vdW-DF2, so their agreement shows little. RPBE has no dispersion, so it binds large fragments too weakly, to the slab and to each other. A star marks what is adsorbed. Energies are electronic, with no zero-point energy unless they say so. PET-MAD ran with D3 dispersion. The slab is Ni36Si72, with its lowest 54 atoms held, in a cell of 1.15 nm² by 30 Å, with a dipole correction. Its k-mesh is 2×2 shifted for structures and 3×3 shifted for energies, which are extrapolated from a Gaussian smearing of 0.2 eV. Each energy had a search for lower electronic states. rev-vdW-DF2's also tested for a magnet, and the other methods have spin only where it found one. But r²SCAN+rVV10, which favours magnets, was tried with spin on this layer in any case. In a bond or a structure the slab's atoms are marked (s) and the layer's (l), and z is from the slab's highest atom under the layer alone. Atoms count as bonded within 1.22 times the sum of their covalent radii plus 0.1 Å, and hollows of different stacking aren't told apart. Wavenumbers are with the slab held still, so by the reduced mass the stretch of a bond to one of its atoms is too low, by up to about half where that atom is much the lighter. The layer is held still too, so the stretch of a heavy atom's bond to one of its light atoms can be several times too low. The layer serves as the surface. Its atoms stay near their places in the lowest arrangement found in which all touch the slab, and none of the slab's moves by over about 1.8 Å. Each energy is taken against that layer alone. Whatever the equation names is added to the whole layer. Whether such a layer would form, or last at a process's temperature, isn't tested here.", "the_layer_alone_in_rev-vdW-DF2": {"copies_by_their_bonds": {"Ni to 3 Ni and 4 Si": 9, "Ni to 1 Ni and 3 Si": 9}, "contacts_of_bonding_length_between_copies": {"Ni–Ni": 27}, "it_rebuilds_the_face": "It moves atoms of the slab by up to about 1.4 Å."}, "known_errors": ["Against 9 binding energies of H, O and small molecules on Ru, Rh and Ir, derived from measurements, the mean absolute error was 0.33 eV (29% of the mean size) in rev-vdW-DF2, 0.49 (43%) in r²SCAN+rVV10, 0.33 (29%) in optB88-vdW and 0.29 (25%) in RPBE. In rev-vdW-DF2, all of them were too strong. RPBE's error is mostly that of NH₃ and two alkanes, which it binds too weakly or not at all. In rev-vdW-DF2, 7 differences between them of over 0.2 eV (0.61 on average) were 25% off, and 100% had the right sign. So rev-vdW-DF2 missed our pass mark (0.2 eV and 25%, with differences under 50% off and 85% right in sign). Trends between faces are barely tested. No measured case had a halogen, a precursor or a large ligand, or was on Mo or a compound.", "That check is of clean faces. Among spectators only two values were checked, water's binding among O on Ru and CO's barrier to burning among O on Rh (with 0.44 of a layer, against the measured 0.5), and the mean absolute error was 0.18 eV (20% of the mean size) in rev-vdW-DF2, 0.33 (37%) in r²SCAN+rVV10, 0.18 (21%) in optB88-vdW and 0.27 (30%) in RPBE. These are too few for a pass.", "A lower arrangement may exist. A fragment that is no step's reactant has seldom had such a start.", "Of 161 random states and tops on covered faces, a search twice as long from another seed found one lower by over 0.1 eV for 29 (18%), by 1.12 eV at most, and only a higher one for 25. It found one for 1 of the 2 that had none.", "In 14 random cases with no spin in the narrower cells, VASP's r²SCAN+rVV10 gave the saddles' heights over their two ends within 0.008 eV of this program's on average (1.0% of their mean size), and 0.04 eV at worst."], "search": "The learned potential PET-MAD relaxed 112 starts, and then 64 changes to the lowest. The starts brought the free molecule down onto the layer, and as that could bond its centre to the surface, 48 more were docked. Another learned potential relaxed the lowest again, with more starts. DFT relaxed 2 of the proposed structures.", "reaction": "SiH2I2(g) → SiH2I2*", "its_energy_eV": {"covered": {"rev-vdW-DF2": -2.64, "r²SCAN+rVV10": -3.08, "optB88-vdW": -2.4, "RPBE": -1.29, "range": "1.79 eV, 76% of their mean size (0.68 eV without RPBE)", "signs": "agree"}, "clean": {"rev-vdW-DF2": -0.54, "r²SCAN+rVV10": -0.54, "optB88-vdW": -0.65, "RPBE": 0.25}}, "rise_from_the_clean_face_eV": {"rev-vdW-DF2": -2.1, "r²SCAN+rVV10": -2.53, "optB88-vdW": -1.76, "RPBE": -1.54, "range": "0.99 eV, 50% of their mean size (0.77 eV without RPBE)", "signs": "agree"}, "in_rev-vdW-DF2": {"bonded": "I to 1 Ni (×2); Si to 3 Ni and 1 Si; H to 1 Ni (×2)", "bonded_on_the_clean_face": "no bond to the slab", "bonds_to_the_slab_Å": {"I1–Ni(l)": [2.6], "Si2–Ni(l)": [2.26, 2.26, 2.73], "Si2–Si(s)": [2.73], "H3–Ni(l)": [1.54], "H4–Ni(l)": [1.54], "I5–Ni(l)": [2.59]}, "own_bonds_Å": {"I1–Si2": 2.65, "Si2–H3": 1.77, "Si2–H4": 1.76, "Si2–I5": 2.71}, "bader_charge_e": -0.08, "bader_charges_e": {"I1": -0.32, "Si2": 1.22, "H3": -0.33, "H4": -0.33, "I5": -0.32}, "work_function_eV": {"the_layer_alone": 4.96, "with_it": 4.91}, "wavenumbers_cm-1": "40 44 57 69 90 104 204 241 283 461 490 761 777 1661 1665", "structure_Å": "I1 0.00 0.00 3.11; Si2 2.04 1.17 1.88; H3 2.97 -0.31 2.11; H4 1.22 2.72 2.10; I5 4.14 2.39 3.10; Ni(l) -0.77 -0.44 0.67; Si(s) 3.11 1.80 -0.55; Ni(l) 1.12 0.64 -0.64; Ni(l) 1.20 2.81 0.56; Ni(l) 3.04 -0.37 0.56; Ni(l) 4.90 2.83 0.66"}, "notes": ["SiH2I2* is bound differently on the clean face (no bond to the slab), so the two faces' values are of unlike states."], "doubts": ["Some of these results are doubtful; see the notes after them."], "notes_on_the_results": {"doubts": ["In rev-vdW-DF2 1 of 2 starts of SiH2I2* didn't stay as they were. The lowest of those became SiHI2* + H*, 0.40 eV above the given state, which may be short-lived.", "On PET-MAD 13 of 112 starts of SiH2I2* broke up, so it may split as it lands. Its state is only the lowest that stayed whole."]}, "run_times": ["a search for a fragment's layers with the learned potential PET-MAD (135 atoms): 3,081 s on 16 vCPUs (AMD EPYC).", "anneals by molecular dynamics, and relaxations with a learned potential, and not DFT (126 atoms): 50 s on one shared H100.", "relaxations with a learned potential, and not DFT, 2 runs (126 to 131 atoms): 1 to 33 s each on one shared H100.", "rev-vdW-DF2 relaxation of a slab in our DFT code, 5 runs (126 to 131 atoms): 143 to 644 s each on 16 vCPUs (AMD EPYC, Intel Xeon).", "rev-vdW-DF2 single point on a slab in our DFT code, with a search for lower electronic states, 4 runs (126 to 131 atoms): 41 to 895 s each on 16 vCPUs (AMD EPYC, Intel Xeon).", "a search for a fragment's poses with the learned potential PET-MAD (131 atoms): 1,625 s on 16 vCPUs (Intel Xeon).", "r²SCAN+rVV10 single point on a slab in our DFT code, with a search for lower electronic states, 2 runs (126 to 131 atoms): 272 to 452 s each on 16 vCPUs (AMD EPYC, Intel Xeon).", "optB88-vdW single point on a slab in our DFT code, with a search for lower electronic states, 2 runs (126 to 131 atoms): 106 to 110 s each on 16 vCPUs (Intel Xeon).", "RPBE single point on a slab in our DFT code, with a search for lower electronic states, 2 runs (126 to 131 atoms): 60 to 99 s each on 16 vCPUs (AMD EPYC, Intel Xeon).", "r²SCAN+rVV10 single point on a slab in our DFT code, with a search for lower electronic states, 2 runs (126 to 131 atoms): 729 to 942 s each on 32 vCPUs (AMD EPYC, Intel Xeon).", "rev-vdW-DF2 force constants of an adsorbate by finite differences in our DFT code (131 atoms): 568 s on 16 vCPUs (AMD EPYC)."]}